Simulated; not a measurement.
{"formula": "NbCoSb", "space_group": "F-43m", "property": "surface energy and work function", "of": {"face": "(1 0 0)", "termination": "half a plane of Co, with NbSb at 1.49 Å beneath it as cut"}, "method": {"name": "r²SCAN on a slab", "program": "dft"}, "notes": ["Those differ slightly, which adds to the error of any difference between the runs, and can by itself fail a check.", "The cut leaves half of one plane on each side, and a face that ends in a whole plane can have very different values.", "The cut breaks 11.3 Co–Sb (2.58 Å), 11.3 Nb–Co (2.58 Å) and 11.3 Nb–Sb (2.97 Å) bonds per nm², for the two new faces together.", "The slab is bare and stoichiometric. A learned potential (PET-OMat) chose its cut and starting positions, from which r²SCAN relaxed it.", "The values leave out spin–orbit coupling.", "The remaining notes are on the crystal's structure and ground state.", "r²SCAN puts the magnetic metals Cr, Fe and Co too low in energy beside many of their compounds, so one that has been made can seem unstable, most of all where that element is among its competing phases.", "r²SCAN can give a metal moments that are too large, or that the real one lacks, and can choose the wrong order."], "caution": "Some of these results are doubtful; see the notes after them.", "structure": {"cell": {"a": 5.947}, "sites": [["Nb", "4a", 0, 0, 0], ["Co", "4c", 0.25, 0.25, 0.25], ["Sb", "4b", 0.5, 0.5, 0.5]], "relaxed_in": "r²SCAN", "starting_structure": "a calculated one from the Materials Project", "slab": {"atoms": 24, "thickness_A": 11.9, "surface_cell": {"a": 5.95, "b": 5.95, "gamma": 90.0}}}, "values": {"surface_energy_J_per_m2": null, "work_function_eV": null}, "ground_state": {"method": "r²SCAN", "program": "dft", "energy_above_hull_meV_per_atom": 159, "magnetic_order": "ferromagnetic"}, "notes_on_the_results": {"notes": ["The slab, or the cell that it's set against, may not have kept the crystal's state of spins and orbitals. So its figures are unreliable, and none is given as a value."], "on_the_method": {"known_error": "None applies, since it gives no value."}}, "run_times": {"this_property": ["The learned potential PET-OMat, first guess at the structure, which DFT may not use (3 atoms): 7 s on 4 vCPUs (AMD EPYC).", "The learned potential PET-OMat, screening and relaxations of candidate slabs, 3 runs (at most 96 atoms): from 20 s (1 face) to 59 s (7 faces) on 16 vCPUs, summing to 1.9 min.", "r²SCAN relaxation in a fixed cell, 2 runs (15 atoms, 63 k-points, spin-polarised, cell with vacuum, 5 steps): 2.5 to 3.6 min each on 4 vCPUs (Intel Xeon).", "r²SCAN relaxation in a fixed cell (24 atoms, 49 k-points, spin-polarised, cell with vacuum, 7 steps): 1.7 min on 16 vCPUs (AMD EPYC).", "r²SCAN single point, 3 runs: from 57 s (12 atoms, 169 k-points, spin-polarised, cell with vacuum) to 98 s (15 atoms, 130 k-points, cell with vacuum) on 4 vCPUs, summing to 4.1 min.", "r²SCAN single point, 3 runs (spin-polarised): from 56 s (6 atoms, 2,200 k-points) to 2.4 min (24 atoms, 100 k-points, cell with vacuum) on 16 vCPUs (AMD EPYC), summing to 4.8 min.", "r²SCAN single point (3 atoms, 4,030 k-points, spin-polarised): 14 min on 4 vCPUs (Intel Xeon 6975P-C).", "r²SCAN relaxation in a fixed cell (12 atoms, 81 k-points, spin-polarised, cell with vacuum, 5 steps): 6.0 min on 4 vCPUs (Intel Xeon 6975P-C).", "r²SCAN relaxation in a fixed cell (24 atoms, 49 k-points, spin-polarised, cell with vacuum, 6 steps): 23 min on 16 vCPUs (AMD EPYC).", "Together these used 10 vCPU-hours.", "These runs were for 4 cuts of its faces together."]}}